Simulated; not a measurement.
{"material": "HfO2, as a (001) film at +2% biaxial strain", "series": ["Fluorite oxides, in a cell of 32 formula units, as a (001) film at +2% strain: the host changes", "HfO2, in a cell of 32 formula units, as a (001) film: the strain changes", "HfO2, in a cell of 32 formula units, as a film at +2% strain: the film's plane changes"], "method": "Plane-wave PAW DFT in our DFT code, with static nuclei, in a neutral periodic cell of 32 formula units, Hf32O64. Structures were searched with the learned potential PET-MAD, which also proposed the steps, and relaxed on r²SCAN+rVV10's forces at the k-point (¼, ¼, ¼). Values in r²SCAN, PBEsol and LDA are each relaxed again in that functional, on its own lattice, and HSE06's are single points on the r²SCAN+rVV10 structures. Energies, gaps and charges are taken on four k-points that include Γ, after a search for lower electronic states, which also tries spin in the main method, and in the others if the gap is narrow. A gap is between the last filled and the first empty level there, a defect's included. The smooth cutoff is centred at 570 eV, or 510 eV in HSE06. The film is a bulk cell with no surfaces, whose plane is held at this strain from the same composition's stress-free polar phase (positive is tensile). It can stretch and shear out of that plane. The polar phase's long axis is a, its polar and spacer layers alternate along b, and its polar axis is c. Space groups are those of the pure oxides. The starting state was tested for a plateau by relaxing its atoms further, towards 0.001 eV/Å, and then its cell if they moved, and any fall of over 0.5 meV per formula unit was kept. The reversed states and any minimum on a route weren't tested so. The RPA (with screening to 400 eV) is a single point on r²SCAN's orbitals, with the r²SCAN+rVV10 structures folded back to their small cells (4×4×4 k-points for 12 atoms). Coordinations are Hoppe's effective ones, with their weighted bond lengths. Uniform reversal is a climbing elastic band on which the rows of anions along c are held in step, as is the ions' net shift along a and b. The atoms are otherwise free. A barrier is its top over the starting state. That top wasn't tested for a second unstable direction, so a lower way may lie beside it. The polarisation is half the charge that a reversal moves along c, by Berry phases. Those phases, and the images' and the reversed state's energies, are at (¼, ¼, ¼). The steepest slope is the field along c at which the band's own path would run downhill throughout. Nothing is relaxed in a field, so it only estimates the intrinsic coercive field. Real films switch by nuclei and moving walls, at lower fields. The free path holds no atoms, and its barrier depends on the cell's size. It was searched with PET-MAD, on which its way between the saddles rests. The other methods have only the saddle that is highest in the main one.", "known_errors": ["The checks against measurements give mean differences, for r²SCAN+rVV10 unless another method is named. Our marks were set beforehand. A value's is in brackets, and changes between compositions or stresses have to be within 50% of their size, with 80% going the right way.", "The polarisation by the tetragonal route, against spontaneous ones inferred from Y-doped HfO2 films: 12% off on 3 values (mark 20%). This met our marks.", "That polarisation, against √3 times the remanent one of (111) HfO2 films with Ce, Y or Zr: 2.1 times as large on 5 values (mark 20%); the changes are 46% off; 2 of 2 go the right way. This missed our marks. A remanent value counts only the part of a film that is polar and switches.", "The steepest slope of a uniform reversal's energy against its polarisation, on the route where it's least, against the coercive fields along c of (111) HfO2 films with Ce, Y or Zr: 7.7 times as large on 5 values (mark 50%). This missed our marks. Films switch by nuclei and moving walls.", "Barriers have no measured values. Other dopants weren't checked, nor the effects of vacancies or strain.", "VASP's r²SCAN+rVV10 differs by 4% on 22 barriers (of 74 meV per formula unit on average).", "In undoped crystals, on 24 barriers (of 106 meV per formula unit on average), the differences from the RPA are 5% for r²SCAN+rVV10, 7% for r²SCAN, 5% for PBEsol, 9% for LDA and 12% for HSE06.", "The free path is searched twice, the second time harder, and the lower sound one is kept. ", "Our DFT code warns that the Berry phases' mesh is coarse, but 2×2×4 k-points changed 15 polarisations by 0.3% at most.", "Another quasi-random arrangement of the dopants changed 48 uniform barriers by 11% on average, and 37 meV per formula unit at most."], "doubts": ["Some of these results are doubtful; see the notes after them."], "starting_state": {"r²SCAN+rVV10": {"a_b_c_A": [5.336, 5.119, 4.987], "volume_per_cation_site_A3": 34.05, "by_element": {"Hf": {"coordination": 6.7, "bond_A": 2.144, "bader_charge_e": 2.74}, "O": {"coordination": 3.4, "bond_A": 2.144, "bader_charge_e": -1.37}}, "mean_anion_shifts_from_fluorite_A": {"tetragonal_along_a": 0.374, "polar_along_c": 0.265, "antipolar_along_c": 0.271}, "mean_stress_in_the_plane_GPa": 8.9}, "gap_eV": {"r²SCAN+rVV10": 4.97, "HSE06": 6.14}}, "uniform_reversal": {"by the tetragonal structure": {"motion": "The threefold oxygens go back through their fluorite sites, and the same layers end polar.", "barrier_meV_per_formula_unit": {"r²SCAN+rVV10": 84.6, "r²SCAN": 82.1, "PBEsol": 81.0, "LDA": 84.7, "HSE06": 83.1, "RPA@r²SCAN": 90.3}, "polarisation_uC_per_cm2": {"r²SCAN+rVV10": 46.4, "r²SCAN": 43.9, "PBEsol": 47.1, "LDA": 50.6}, "steepest_slope_as_a_field_there_and_back_MV_per_cm": {"r²SCAN+rVV10": [16.8, 17.2], "r²SCAN": [17.0, 16.8], "PBEsol": [15.9, 16.3], "LDA": [17.2, 17.2]}, "reversed_state's_energy_meV_per_formula_unit": {"r²SCAN+rVV10": 0.0, "r²SCAN": 0.0, "PBEsol": 0.0, "LDA": 0.0}, "r²SCAN+rVV10": {"tetragonal_minimum": "none, so the band may pass by other structures", "anions'_mean_travel_against_the_cations_A": 0.53, "effective_charge_of_an_anion_over_that_travel_e": -1.86, "images": {"charge_switched_uC_per_cm2": [0.0, 7.0, 13.7, 20.9, 28.7, 37.3, 46.5, 55.6, 64.5, 72.2, 79.2, 85.9, 92.8], "energy_meV_per_formula_unit": [0.0, 8.8, 30.2, 55.3, 74.9, 83.5, 84.5, 83.5, 75.0, 55.4, 30.4, 9.0, 0.0], "largest_force_left_eV_per_A": 0.03}}, "top": {"r²SCAN+rVV10": {"a_b_c_A": [5.336, 5.119, 5.004], "volume_per_cation_site_A3": 34.17, "by_element": {"Hf": {"coordination": 5.9, "bond_A": 2.124, "bader_charge_e": 2.73}, "O": {"coordination": 2.9, "bond_A": 2.124, "bader_charge_e": -1.37}}, "mean_anion_shifts_from_fluorite_A": {"tetragonal_along_a": 0.328, "polar_along_c": 0.0, "antipolar_along_c": 0.0}, "mean_stress_in_the_plane_GPa": 8.2}, "gap_eV": {"r²SCAN+rVV10": 5.21, "HSE06": 6.35}}}, "with the layers changing roles": {"motion": "The spacer layers turn polar as the polar ones turn into spacers. Halfway is the Pbcn structure, or the tetragonal one where the antipolar shift vanishes.", "barrier_meV_per_formula_unit": {"r²SCAN+rVV10": 32.1, "r²SCAN": 19.3, "PBEsol": 27.9, "LDA": 44.0, "HSE06": 18.4, "RPA@r²SCAN": 35.5}, "HSE06_along_the_band": {"about": "The r²SCAN+rVV10 top is image 3, where the start is 0. HSE06 was run on each inner image whose r²SCAN+rVV10 energy over the start is positive and exceeds 80% of HSE06's at that top, and its highest counts as its top. Its own path wasn't relaxed.", "energy_by_image_meV_per_formula_unit": {"2": 14.0, "3": 18.4, "4": 1.2, "8": 5.8, "9": 18.2, "10": 13.9}}, "polarisation_uC_per_cm2": {"r²SCAN+rVV10": 46.4, "r²SCAN": 43.9, "PBEsol": 47.1, "LDA": 50.6}, "steepest_slope_as_a_field_there_and_back_MV_per_cm": {"r²SCAN+rVV10": [38.8, 23.4], "r²SCAN": [45.5, 27.2], "PBEsol": [46.1, 25.3]}, "reversed_state's_energy_meV_per_formula_unit": {"r²SCAN+rVV10": 0.0, "r²SCAN": 0.0, "PBEsol": 0.0, "LDA": 0.0}, "no_field": "In LDA the band takes another way, or is too irregular for one.", "antipolar_shift_near_halfway_A": {"r²SCAN+rVV10": 0.27, "r²SCAN": 0.28, "PBEsol": 0.27, "LDA": 0.27}, "r²SCAN+rVV10": {"note": "A structure on the way lies below both polar states, so they're only metastable against it.", "anions'_mean_travel_against_the_cations_A": 0.53, "effective_charge_of_an_anion_over_that_travel_e": -1.86, "images": {"charge_switched_uC_per_cm2": [0.0, 4.5, 11.2, 19.6, 28.7, 38.2, 51.5, 58.0, 66.1, 73.3, 82.0, 88.6, 92.8], "energy_meV_per_formula_unit": [0.0, 6.9, 22.3, 32.1, 18.9, -22.2, -57.7, -7.0, 23.3, 32.1, 22.0, 6.8, 0.0], "largest_force_left_eV_per_A": 0.06}}, "top": {"r²SCAN+rVV10": {"a_b_c_A": [5.336, 5.119, 5.055], "angles_deg": [90.0, 86.3, 90.0], "volume_per_cation_site_A3": 34.44, "by_element": {"Hf": {"coordination": 6.2, "bond_A": 2.112, "bader_charge_e": 2.73}, "O": {"coordination": 3.1, "bond_A": 2.114, "bader_charge_e": -1.37}}, "mean_anion_shifts_from_fluorite_A": {"tetragonal_along_a": 0.401, "polar_along_c": 0.158, "antipolar_along_c": 0.246}, "mean_stress_in_the_plane_GPa": 3.5}, "gap_eV": {"r²SCAN+rVV10": 5.08, "HSE06": 6.25}}}, "across the cation planes": {"motion": "The threefold oxygens go on through a plane of cations, by the Pbcm structure. That moves charge the opposite way to the other two routes.", "barrier_meV_per_formula_unit": {"r²SCAN+rVV10": 169.7, "r²SCAN": 190.6, "PBEsol": 171.2, "LDA": 158.1, "HSE06": 208.5, "RPA@r²SCAN": 174.3}, "polarisation_uC_per_cm2": {"r²SCAN+rVV10": 70.9, "r²SCAN": 72.8, "PBEsol": 70.3, "LDA": 68.8}, "steepest_slope_as_a_field_there_and_back_MV_per_cm": {"r²SCAN+rVV10": [16.7, 16.7], "r²SCAN": [18.0, 17.9], "PBEsol": [17.0, 16.9], "LDA": [16.9, 16.9]}, "reversed_state's_energy_meV_per_formula_unit": {"r²SCAN+rVV10": 0.0, "r²SCAN": 0.0, "PBEsol": 0.0, "LDA": 0.0}, "r²SCAN+rVV10": {"anions'_mean_travel_against_the_cations_A": 0.717, "effective_charge_of_an_anion_over_that_travel_e": -2.1, "images": {"charge_switched_uC_per_cm2": [0.0, 8.2, 18.8, 33.7, 52.3, 70.9, 89.5, 108.1, 123.0, 133.7, 141.8], "energy_meV_per_formula_unit": [0.0, 9.8, 41.3, 94.0, 148.6, 169.6, 148.4, 93.8, 41.1, 9.6, 0.0], "largest_force_left_eV_per_A": 0.04}}, "top": {"r²SCAN+rVV10": {"a_b_c_A": [5.336, 5.119, 4.805], "volume_per_cation_site_A3": 32.81, "by_element": {"Hf": {"coordination": 6.4, "bond_A": 2.144, "bader_charge_e": 2.73}, "O": {"coordination": 3.2, "bond_A": 2.133, "bader_charge_e": -1.36}}, "mean_anion_shifts_from_fluorite_A": {"tetragonal_along_a": 0.373, "polar_along_c": 0.601, "antipolar_along_c": 0.601}, "mean_stress_in_the_plane_GPa": 9.6}, "gap_eV": {"r²SCAN+rVV10": 4.51, "HSE06": 5.68}}}}, "easiest_uniform_route": {"r²SCAN+rVV10": "with the layers changing roles", "r²SCAN": "with the layers changing roles", "PBEsol": "with the layers changing roles", "LDA": "with the layers changing roles", "HSE06": "with the layers changing roles", "RPA@r²SCAN": "with the layers changing roles"}, "lowest_free_path_found": {"search": "PET-MAD relaxed 14 paths, towards 3 reversed states. The one that was kept, by its r²SCAN+rVV10 top, began as the route with the layers changing roles, taken as a moving front. It has 2 high summits in PET-MAD, of which r²SCAN+rVV10 refined 2.", "barrier_meV_per_formula_unit": {"r²SCAN+rVV10": 30.8, "r²SCAN": 17.7, "PBEsol": 26.7, "LDA": 43.5, "HSE06": 16.4}, "note": "Its rows of oxygen are in step at its top, as at a saddle of uniform reversal, though a single atom can lead the motion there.", "PET-MAD": {"deepest_well_on_the_way_under_both_polar_states_meV_per_formula_unit": 68}, "r²SCAN+rVV10": {"barrier_eV_per_cell": 0.99, "rows_of_oxygen_at_the_top": {"under a fifth of the way": 8, "on their way": 8, "over four fifths of the way": 0}}, "top": {"r²SCAN+rVV10": {"a_b_c_A": [5.336, 5.119, 5.058], "angles_deg": [90.0, 86.3, 90.0], "volume_per_cation_site_A3": 34.47, "by_element": {"Hf": {"coordination": 6.2, "bond_A": 2.111, "bader_charge_e": 2.73}, "O": {"coordination": 3.1, "bond_A": 2.113, "bader_charge_e": -1.37}}, "mean_anion_shifts_from_fluorite_A": {"tetragonal_along_a": 0.405, "polar_along_c": 0.16, "antipolar_along_c": 0.253}, "mean_stress_in_the_plane_GPa": 3.2}, "gap_eV": {"r²SCAN+rVV10": 5.07, "HSE06": 6.24}}}, "changes": {"from": "HfO2, as a (001) film at 0% biaxial strain", "the barrier to uniform reversal by the tetragonal structure, in meV per formula unit": {"r²SCAN+rVV10": -4.0, "r²SCAN": -5.0, "PBEsol": -1.9, "LDA": 1.5, "HSE06": -0.2, "RPA@r²SCAN": 2.1, "methods_agree_on_the_sign": "no"}, "the barrier to uniform reversal with the layers changing roles, in meV per formula unit": "Not compared, as the two cases' bands pass by different structures halfway.", "the barrier to uniform reversal across the cation planes, in meV per formula unit": {"r²SCAN+rVV10": -0.2, "r²SCAN": 6.3, "PBEsol": -1.4, "LDA": -10.6, "HSE06": 6.5, "RPA@r²SCAN": -7.2, "methods_agree_on_the_sign": "no"}, "the barrier on the lowest free path found, in meV per formula unit": {"r²SCAN+rVV10": -7.4, "r²SCAN": -20.8, "PBEsol": -8.1, "LDA": 6.5, "HSE06": -24.3, "methods_agree_on_the_sign": "no", "note": "The two paths lead to different reversed states, by different routes, which the methods can rank differently. The two paths differ in kind, as only one has its rows in step at its top."}, "the polarisation that reverses by the tetragonal structure, in μC/cm²": {"r²SCAN+rVV10": -7.6, "r²SCAN": -8.2, "PBEsol": -7.3, "LDA": -6.2, "methods_agree_on_the_sign": "yes"}, "the polarisation that reverses across the cation planes, in μC/cm²": {"r²SCAN+rVV10": 2.8, "r²SCAN": 3.5, "PBEsol": 2.6, "LDA": 1.4, "methods_agree_on_the_sign": "yes"}}, "r²SCAN+rVV10_structure_at_the_top_with_the_layers_changing_roles": {"cell_A": [[10.671, 0.0, 0.0], [0.0, 10.238, 0.0], [0.653, -0.003, 10.089]], "fractional_positions": {"Hf": "0.0172 0.9960 0.0119; 0.0172 0.9960 0.5119; 0.9828 0.2371 0.2527; 0.9828 0.2371 0.7527; 0.0172 0.4960 0.0119; 0.0172 0.4960 0.5119; 0.9828 0.7371 0.2527; 0.9828 0.7371 0.7527; 0.2328 0.0129 0.2527; 0.2328 0.0129 0.7527; 0.2672 0.2540 0.0119; 0.2672 0.2540 0.5119; 0.2328 0.5129 0.2527; 0.2328 0.5129 0.7527; 0.2672 0.7540 0.0119; 0.2672 0.7540 0.5119; 0.5172 0.9960 0.0119; 0.5172 0.9960 0.5119; 0.4828 0.2371 0.2527; 0.4828 0.2371 0.7527; 0.5172 0.4960 0.0119; 0.5172 0.4960 0.5119; 0.4828 0.7371 0.2527; 0.4828 0.7371 0.7527; 0.7328 0.0129 0.2527; 0.7328 0.0129 0.7527; 0.7672 0.2540 0.0119; 0.7672 0.2540 0.5119; 0.7328 0.5129 0.2527; 0.7328 0.5129 0.7527; 0.7672 0.7540 0.0119; 0.7672 0.7540 0.5119", "O": "0.1404 0.1390 0.1247; 0.0918 0.1251 0.3725; 0.1404 0.1390 0.6247; 0.0918 0.1251 0.8725; 0.0830 0.3963 0.1723; 0.1848 0.4021 0.4223; 0.0830 0.3963 0.6723; 0.1848 0.4021 0.9223; 0.1404 0.6390 0.1247; 0.0918 0.6251 0.3725; 0.1404 0.6390 0.6247; 0.0918 0.6251 0.8725; 0.0830 0.8963 0.1723; 0.1848 0.9021 0.4223; 0.0830 0.8963 0.6723; 0.1848 0.9021 0.9223; 0.3904 0.1110 0.1247; 0.3418 0.1249 0.3724; 0.3904 0.1110 0.6247; 0.3418 0.1249 0.8724; 0.3330 0.3537 0.1723; 0.4348 0.3479 0.4222; 0.3330 0.3537 0.6723; 0.4348 0.3479 0.9222; 0.3904 0.6110 0.1247; 0.3418 0.6249 0.3724; 0.3904 0.6110 0.6247; 0.3418 0.6249 0.8724; 0.3330 0.8537 0.1723; 0.4348 0.8479 0.4222; 0.3330 0.8537 0.6723; 0.4348 0.8479 0.9222; 0.6404 0.1390 0.1247; 0.5918 0.1251 0.3725; 0.6404 0.1390 0.6247; 0.5918 0.1251 0.8725; 0.5830 0.3963 0.1723; 0.6848 0.4021 0.4223; 0.5830 0.3963 0.6723; 0.6848 0.4021 0.9223; 0.6404 0.6390 0.1247; 0.5918 0.6251 0.3725; 0.6404 0.6390 0.6247; 0.5918 0.6251 0.8725; 0.5830 0.8963 0.1723; 0.6848 0.9021 0.4223; 0.5830 0.8963 0.6723; 0.6848 0.9021 0.9223; 0.8904 0.1110 0.1247; 0.8418 0.1249 0.3724; 0.8904 0.1110 0.6247; 0.8418 0.1249 0.8724; 0.8330 0.3537 0.1723; 0.9348 0.3479 0.4222; 0.8330 0.3537 0.6723; 0.9348 0.3479 0.9222; 0.8904 0.6110 0.1247; 0.8418 0.6249 0.3724; 0.8904 0.6110 0.6247; 0.8418 0.6249 0.8724; 0.8330 0.8537 0.1723; 0.9348 0.8479 0.4222; 0.8330 0.8537 0.6723; 0.9348 0.8479 0.9222"}}, "notes_on_the_results": {"doubts": ["In r²SCAN+rVV10 the band with the layers changing roles passes through a structure 58 meV per formula unit below both polar states. The barrier that is given counts from the start, and the climb out of that structure is larger.", "In PET-MAD the free path passes through a structure 68 meV per formula unit below both polar states. The barrier that is given counts from the start, and the climb out of that structure is larger.", "On the free path HSE06 has only a point at the r²SCAN+rVV10 top, and is much lower there. Its own top may lie elsewhere on that path and be higher."]}, "run_times": ["tighter r²SCAN+rVV10 relaxations of the phases in our DFT code, 6 runs (96 atoms): 50 to 149 s each on 8 vCPUs (AMD EPYC, Intel Xeon).", "one route's r²SCAN+rVV10 relaxations and elastic bands in our DFT code, with starts and steps from PET-MAD, 3 runs (96 atoms): 772 to 1,753 s each on 4 vCPUs (AMD EPYC).", "a search for paths with PET-MAD, and its r²SCAN+rVV10 saddles in our DFT code (96 atoms): 889 s on 8 vCPUs (AMD EPYC).", "a search for paths with PET-MAD, and its r²SCAN+rVV10 saddles in our DFT code (96 atoms): 1,209 s on 16 vCPUs (AMD EPYC).", "r²SCAN+rVV10 single points in our DFT code, with a search for lower electronic states and Bader charges (96 atoms): 1,892 s on 8 vCPUs (AMD EPYC).", "the phases, bands and saddle relaxed again in r²SCAN, in our DFT code, with steps from PET-MAD (96 atoms): 2,873 s on 4 vCPUs (AMD EPYC).", "tighter r²SCAN relaxations of the phases in our DFT code (96 atoms): 252 s on 8 vCPUs (AMD EPYC).", "r²SCAN single points in our DFT code, with a search for lower electronic states (96 atoms): 310 s on 16 vCPUs (AMD EPYC).", "the phases, bands and saddle relaxed again in PBEsol, in our DFT code, with steps from PET-MAD (96 atoms): 1,324 s on 4 vCPUs (AMD EPYC).", "tighter PBEsol relaxations of the phases in our DFT code (96 atoms): 160 s on 8 vCPUs (AMD EPYC).", "PBEsol single points in our DFT code, with a search for lower electronic states (96 atoms): 83 s on 16 vCPUs (AMD EPYC).", "the phases, bands and saddle relaxed again in LDA, in our DFT code, with steps from PET-MAD (96 atoms): 2,062 s on 4 vCPUs (AMD EPYC).", "tighter LDA relaxations of the phases in our DFT code (96 atoms): 168 s on 8 vCPUs (AMD EPYC).", "LDA single points in our DFT code, with a search for lower electronic states (96 atoms): 138 s on 8 vCPUs (AMD EPYC).", "HSE06 single points in our DFT code, with a search for lower electronic states (96 atoms): 93 s on one H200.", "single point with r²SCAN, then the RPA, in our DFT code (12 atoms): 19 s on one H100.", "single point with r²SCAN, then the RPA, in our DFT code, 6 runs (12 atoms): 14 to 23 s each on one H200.", "r²SCAN+rVV10 single points in our DFT code, with a search for lower electronic states and Berry phases (96 atoms): 1,638 s on 8 vCPUs (AMD EPYC).", "r²SCAN single points in our DFT code, with a search for lower electronic states and Berry phases (96 atoms): 841 s on 16 vCPUs (AMD EPYC).", "PBEsol single points in our DFT code, with a search for lower electronic states and Berry phases (96 atoms): 237 s on 16 vCPUs (AMD EPYC).", "LDA single points in our DFT code, with a search for lower electronic states and Berry phases (96 atoms): 389 s on 8 vCPUs (AMD EPYC).", "HSE06 single points in our DFT code, with a search for lower electronic states (96 atoms): 59 s on one H100."]}